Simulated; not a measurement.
{"material": "amorphous Si₀.₈Mg₀.₂O₁.₈ on 4H-SiC", "family": "amorphous insulators on GaN and silicon carbide", "design": {"channel": "4H-SiC", "host": "Si", "guest": "Mg", "share": 0.2, "nitrogen": 0}, "what": "one periodic stack of amorphous Si₀.₈Mg₀.₂O₁.₈ and 4H-SiC(0001), with two interfaces", "formula": "Mg8C120H24O84Si152", "method": "Quenched from the melt with the learned potential PET-MAD, and partly relaxed in r²SCAN with the channel's inner planes held. The barriers use this stack's line-up, HSE06 edges for the channel, and dielectric-dependent PBE0 edges for the vibrating glass. The channel is two mirrored halves, whose backs are capped with hydrogen and face each other across a gap.", "check_against_measurements": {"summary": "Barriers for holes were compared with 18 photoemission values from three groups, mostly of simple oxides on GaN. A change of insulator within one group's values was 0.63 eV off, against 1.03 eV for predicting no change, but among the metal oxides alone it was hardly better than predicting no change. Barriers for electrons failed the same check (1.6 eV off, no better than no change), and oxynitrides, the interface's own dipole and the other properties are unchecked.", "properties": {"barrier for holes": {"bar": "missed, with an error in a change of 0.63 eV, where 0.5 was allowed and predicting no change gives 1.03", "least_change_taken_as_resolved": "0.65 eV"}}, "failed": {"barrier for electrons": "an error in a change of 1.63 eV, against a bar of 0.50 and 1.60 for predicting no change"}}, "known_limit": "Against 12 measured cases on GaN and SiC, ten of this method's conduction edges were within about 0.8 eV, as often high as low. MgO's was about 3 eV too low, and that of an oxide of Al and Ti 1.5 eV too high. So a change in the barrier for electrons between insulators was no better than predicting none.", "caveats": ["By our own rule, a cell is partly crystallised if its cations' strongest Bragg peak is over half a perfect crystal's. Glassy ones have 0.15 to 0.4 of it, and some lie between.", "The hybrid's gaps of these glasses can miss those of real films by about 2 eV either way. Silica's is 9.9 eV against a measured 8.9 (Afanas'ev and Stesmans, 2000), and MgO's barriers on GaN are 2.3 eV for holes and 0.1 for electrons, against a measured 1.2 and 2.8 (Supardan and colleagues, 2019)."], "against_photoemission": "This very pair wasn't compared. In the check's SiO₂ on 4H-SiC, the insulator's conduction edge over the channel's valence edge is 0.13 eV above one group's measured value, and the barrier for holes is 0.88 eV above one group's measured value. This design may miss by another amount.", "quench_ps": 13.8, "partly_crystallised": false, "strongest_bragg_peak_of_the_cations": 0.246, "barriers_ev": {"electrons": 2.347, "holes": 3.223}, "r2scan_gap_at_one_k_point_ev": 2.459, "largest_force_left_ev_angstrom": 0.056, "structure_from_learned_potential": {"lattice_angstrom": [[9.228, 5.328, 0.0], [-9.228, 5.328, 0.0], [0.0, 0.0, 45.38]], "sites_fractional": [["Si", 0.0062, 0.5018, 0.6047], ["Si", 0.1679, 0.8403, 0.6025], ["Si", 0.0031, 0.0033, 0.6038], ["Si", 0.1654, 0.3302, 0.6046], ["Si", 0.3355, 0.6844, 0.6054], ["Si", 0.3455, 0.1835, 0.6042], ["Si", 0.5072, 0.5097, 0.6002], ["Si", 0.6697, 0.8369, 0.6047], ["Si", 0.5083, 0.0075, 0.603], ["Si", 0.6739, 0.3326, 0.6028], ["Si", 0.83, 0.662, 0.6066], ["Si", 0.8367, 0.1681, 0.6008], ["C", 0.1683, 0.6722, 0.5902], ["C", 0.3392, 0.0094, 0.5913], ["C", 0.1726, 0.1697, 0.5899], ["C", 0.3322, 0.5071, 0.5924], ["C", 0.5026, 0.8386, 0.5899], ["C", 0.5098, 0.3414, 0.5889], ["C", 0.6738, 0.6731, 0.5892], ["C", 0.837, 0.0014, 0.5895], ["C", 0.6704, 0.1688, 0.5876], ["C", 0.8387, 0.502, 0.5911], ["C", 0.997, 0.8326, 0.5914], ["C", 0.0046, 0.3363, 0.5897], ["Si", 0.1671, 0.6672, 0.5484], ["Si", 0.3345, 0.0021, 0.5487], ["Si", 0.1677, 0.167, 0.5484], ["Si", 0.3322, 0.5017, 0.5491], ["Si", 0.5001, 0.8339, 0.5484], ["Si", 0.5018, 0.3342, 0.5477], ["Si", 0.669, 0.6682, 0.5481], ["Si", 0.8337, 0.9996, 0.5482], ["Si", 0.6668, 0.1667, 0.5472], ["Si", 0.8343, 0.5006, 0.5489], ["Si", 0.9983, 0.8325, 0.5489], ["Si", 0.0011, 0.334, 0.5482], ["C", 0.1667, 0.5, 0.5346], ["C", 0.3333, 0.8333, 0.5346], ["C", 0.1667, 1.0, 0.5346], ["C", 0.3333, 0.3333, 0.5346], ["C", 0.5, 0.6667, 0.5346], ["C", 0.5, 0.1667, 0.5346], ["C", 0.6667, 0.5, 0.5346], ["C", 0.8333, 0.8333, 0.5346], ["C", 0.6667, 1.0, 0.5346], ["C", 0.8333, 0.3333, 0.5346], ["C", 0.0, 0.6667, 0.5346], ["C", 0.0, 0.1667, 0.5346], ["Si", 0.1667, 0.5, 0.4929], ["Si", 0.3333, 0.8333, 0.4929], ["Si", 0.1667, 1.0, 0.4929], ["Si", 0.3333, 0.3333, 0.4929], ["Si", 0.5, 0.6667, 0.4929], ["Si", 0.5, 0.1667, 0.4929], ["Si", 0.6667, 0.5, 0.4929], ["Si", 0.8333, 0.8333, 0.4929], ["Si", 0.6667, 1.0, 0.4929], ["Si", 0.8333, 0.3333, 0.4929], ["Si", 0.0, 0.6667, 0.4929], ["Si", 0.0, 0.1667, 0.4929], ["C", 0.1667, 0.6667, 0.479], ["C", 0.3333, 0.0, 0.479], ["C", 0.1667, 0.1667, 0.479], ["C", 0.3333, 0.5, 0.479], ["C", 0.5, 0.8333, 0.479], ["C", 0.5, 0.3333, 0.479], ["C", 0.6667, 0.6667, 0.479], ["C", 0.8333, 0.0, 0.479], ["C", 0.6667, 0.1667, 0.479], ["C", 0.8333, 0.5, 0.479], ["C", 0.0, 0.8333, 0.479], ["C", 0.0, 0.3333, 0.479], ["Si", 0.1667, 0.6667, 0.4374], ["Si", 0.3333, 0.0, 0.4374], ["Si", 0.1667, 0.1667, 0.4374], ["Si", 0.3333, 0.5, 0.4374], ["Si", 0.5, 0.8333, 0.4374], ["Si", 0.5, 0.3333, 0.4374], ["Si", 0.6667, 0.6667, 0.4374], ["Si", 0.8333, 0.0, 0.4374], ["Si", 0.6667, 0.1667, 0.4374], ["Si", 0.8333, 0.5, 0.4374], ["Si", 0.0, 0.8333, 0.4374], ["Si", 0.0, 0.3333, 0.4374], ["C", 1.0, 0.5, 0.4237], ["C", 0.1667, 0.8333, 0.4237], ["C", 0.0, 0.0, 0.4237], ["C", 0.1667, 0.3333, 0.4237], ["C", 0.3333, 0.6667, 0.4237], ["C", 0.3333, 0.1667, 0.4237], ["C", 0.5, 0.5, 0.4237], ["C", 0.6667, 0.8333, 0.4237], ["C", 0.5, 1.0, 0.4237], ["C", 0.6667, 0.3333, 0.4237], ["C", 0.8333, 0.6667, 0.4237], ["C", 0.8333, 0.1667, 0.4237], ["Si", 1.0, 0.5, 0.3819], ["Si", 0.1667, 0.8333, 0.3819], ["Si", 0.0, 0.0, 0.3819], ["Si", 0.1667, 0.3333, 0.3819], ["Si", 0.3333, 0.6667, 0.3819], ["Si", 0.3333, 0.1667, 0.3819], ["Si", 0.5, 0.5, 0.3819], ["Si", 0.6667, 0.8333, 0.3819], ["Si", 0.5, 1.0, 0.3819], ["Si", 0.6667, 0.3333, 0.3819], ["Si", 0.8333, 0.6667, 0.3819], ["Si", 0.8333, 0.1667, 0.3819], ["C", 0.1667, 0.6667, 0.368], ["C", 0.3333, 0.0, 0.368], ["C", 0.1667, 0.1667, 0.368], ["C", 0.3333, 0.5, 0.368], ["C", 0.5, 0.8333, 0.368], ["C", 0.5, 0.3333, 0.368], ["C", 0.6667, 0.6667, 0.368], ["C", 0.8333, 0.0, 0.368], ["C", 0.6667, 0.1667, 0.368], ["C", 0.8333, 0.5, 0.368], ["C", 0.0, 0.8333, 0.368], ["C", 0.0, 0.3333, 0.368], ["H", 0.1667, 0.6667, 0.3445], ["H", 0.3333, 0.0, 0.3445], ["H", 0.1667, 0.1667, 0.3445], ["H", 0.3333, 0.5, 0.3445], ["H", 0.5, 0.8333, 0.3445], ["H", 0.5, 0.3333, 0.3445], ["H", 0.6667, 0.6667, 0.3445], ["H", 0.8333, 0.0, 0.3445], ["H", 0.6667, 0.1667, 0.3445], ["H", 0.8333, 0.5, 0.3445], ["H", 0.0, 0.8333, 0.3445], ["H", 0.0, 0.3333, 0.3445], ["Si", 0.998, 0.5017, 0.0011], ["Si", 0.163, 0.839, 0.9989], ["Si", 0.9956, 0.0004, 0.0019], ["Si", 0.1652, 0.3399, 0.9997], ["Si", 0.325, 0.6648, 0.9995], ["Si", 0.3284, 0.1683, 0.001], ["Si", 0.4951, 0.5009, 0.9993], ["Si", 0.6624, 0.8331, 0.9979], ["Si", 0.4972, 0.0011, 0.9997], ["Si", 0.6595, 0.327, 0.9988], ["Si", 0.8305, 0.6648, 0.9994], ["Si", 0.8345, 0.1657, 0.0017], ["C", 0.1629, 0.6715, 0.0137], ["C", 0.3317, 0.0019, 0.0137], ["C", 0.1636, 0.1711, 0.0142], ["C", 0.3312, 0.5024, 0.0141], ["C", 0.4945, 0.833, 0.0127], ["C", 0.4974, 0.3341, 0.013], ["C", 0.6639, 0.6665, 0.0127], ["C", 0.8288, 0.9972, 0.0144], ["C", 0.6647, 0.1653, 0.0135], ["C", 0.8271, 0.4956, 0.0128], ["C", 0.9963, 0.8325, 0.0141], ["C", 0.9989, 0.3353, 0.0147], ["Si", 0.1664, 0.6683, 0.0553], ["Si", 0.333, 0.9997, 0.0554], ["Si", 0.1663, 0.1681, 0.0557], ["Si", 0.3331, 0.5005, 0.0555], ["Si", 0.4989, 0.8332, 0.0549], ["Si", 0.4998, 0.3338, 0.0552], ["Si", 0.6662, 0.6669, 0.0548], ["Si", 0.8322, 0.9989, 0.0557], ["Si", 0.6661, 0.1664, 0.0555], ["Si", 0.8318, 0.4988, 0.0551], ["Si", 0.9993, 0.8327, 0.0555], ["Si", 0.0003, 0.3337, 0.0559], ["C", 0.1667, 0.5, 0.0692], ["C", 0.3333, 0.8333, 0.0692], ["C", 0.1667, 1.0, 0.0692], ["C", 0.3333, 0.3333, 0.0692], ["C", 0.5, 0.6667, 0.0692], ["C", 0.5, 0.1667, 0.0692], ["C", 0.6667, 0.5, 0.0692], ["C", 0.8333, 0.8333, 0.0692], ["C", 0.6667, 1.0, 0.0692], ["C", 0.8333, 0.3333, 0.0692], ["C", 0.0, 0.6667, 0.0692], ["C", 0.0, 0.1667, 0.0692], ["Si", 0.1667, 0.5, 0.111], ["Si", 0.3333, 0.8333, 0.111], ["Si", 0.1667, 1.0, 0.111], ["Si", 0.3333, 0.3333, 0.111], ["Si", 0.5, 0.6667, 0.111], ["Si", 0.5, 0.1667, 0.111], ["Si", 0.6667, 0.5, 0.111], ["Si", 0.8333, 0.8333, 0.111], ["Si", 0.6667, 1.0, 0.111], ["Si", 0.8333, 0.3333, 0.111], ["Si", 0.0, 0.6667, 0.111], ["Si", 0.0, 0.1667, 0.111], ["C", 0.1667, 0.6667, 0.1249], ["C", 0.3333, 0.0, 0.1249], ["C", 0.1667, 0.1667, 0.1249], ["C", 0.3333, 0.5, 0.1249], ["C", 0.5, 0.8333, 0.1249], ["C", 0.5, 0.3333, 0.1249], ["C", 0.6667, 0.6667, 0.1249], ["C", 0.8333, 0.0, 0.1249], ["C", 0.6667, 0.1667, 0.1249], ["C", 0.8333, 0.5, 0.1249], ["C", 0.0, 0.8333, 0.1249], ["C", 0.0, 0.3333, 0.1249], ["Si", 0.1667, 0.6667, 0.1665], ["Si", 0.3333, 0.0, 0.1665], ["Si", 0.1667, 0.1667, 0.1665], ["Si", 0.3333, 0.5, 0.1665], ["Si", 0.5, 0.8333, 0.1665], ["Si", 0.5, 0.3333, 0.1665], ["Si", 0.6667, 0.6667, 0.1665], ["Si", 0.8333, 0.0, 0.1665], ["Si", 0.6667, 0.1667, 0.1665], ["Si", 0.8333, 0.5, 0.1665], ["Si", 0.0, 0.8333, 0.1665], ["Si", 0.0, 0.3333, 0.1665], ["C", 1.0, 0.5, 0.1802], ["C", 0.1667, 0.8333, 0.1802], ["C", 0.0, 0.0, 0.1802], ["C", 0.1667, 0.3333, 0.1802], ["C", 0.3333, 0.6667, 0.1802], ["C", 0.3333, 0.1667, 0.1802], ["C", 0.5, 0.5, 0.1802], ["C", 0.6667, 0.8333, 0.1802], ["C", 0.5, 1.0, 0.1802], ["C", 0.6667, 0.3333, 0.1802], ["C", 0.8333, 0.6667, 0.1802], ["C", 0.8333, 0.1667, 0.1802], ["Si", 1.0, 0.5, 0.2219], ["Si", 0.1667, 0.8333, 0.2219], ["Si", 0.0, 0.0, 0.2219], ["Si", 0.1667, 0.3333, 0.2219], ["Si", 0.3333, 0.6667, 0.2219], ["Si", 0.3333, 0.1667, 0.2219], ["Si", 0.5, 0.5, 0.2219], ["Si", 0.6667, 0.8333, 0.2219], ["Si", 0.5, 1.0, 0.2219], ["Si", 0.6667, 0.3333, 0.2219], ["Si", 0.8333, 0.6667, 0.2219], ["Si", 0.8333, 0.1667, 0.2219], ["C", 0.1667, 0.6667, 0.2358], ["C", 0.3333, 0.0, 0.2358], ["C", 0.1667, 0.1667, 0.2358], ["C", 0.3333, 0.5, 0.2358], ["C", 0.5, 0.8333, 0.2358], ["C", 0.5, 0.3333, 0.2358], ["C", 0.6667, 0.6667, 0.2358], ["C", 0.8333, 0.0, 0.2358], ["C", 0.6667, 0.1667, 0.2358], ["C", 0.8333, 0.5, 0.2358], ["C", 0.0, 0.8333, 0.2358], ["C", 0.0, 0.3333, 0.2358], ["H", 0.1667, 0.6667, 0.2594], ["H", 0.3333, 0.0, 0.2594], ["H", 0.1667, 0.1667, 0.2594], ["H", 0.3333, 0.5, 0.2594], ["H", 0.5, 0.8333, 0.2594], ["H", 0.5, 0.3333, 0.2594], ["H", 0.6667, 0.6667, 0.2594], ["H", 0.8333, 0.0, 0.2594], ["H", 0.6667, 0.1667, 0.2594], ["H", 0.8333, 0.5, 0.2594], ["H", 0.0, 0.8333, 0.2594], ["H", 0.0, 0.3333, 0.2594], ["Si", 0.3145, 0.5391, 0.8326], ["O", 0.7698, 0.9464, 0.7105], ["O", 0.6381, 0.1245, 0.8596], ["O", 0.1503, 0.0643, 0.918], ["O", 0.8723, 0.202, 0.7355], ["Si", 0.6602, 0.6782, 0.8365], ["O", 0.9498, 0.5602, 0.8059], ["Si", 0.5722, 0.1571, 0.94], ["O", 0.9707, 0.1499, 0.6851], ["O", 0.5891, 0.4179, 0.679], ["Si", 0.8005, 0.188, 0.7676], ["Si", 0.3446, 0.2484, 0.7503], ["O", 0.5814, 0.3373, 0.8735], ["O", 0.1775, 0.5724, 0.9143], ["O", 0.1712, 0.8456, 0.6382], ["O", 0.6509, 0.8344, 0.963], ["Si", 0.2238, 0.0229, 0.7011], ["O", 0.3402, 0.7299, 0.6433], ["O", 0.9618, 0.7003, 0.8576], ["O", 0.145, 0.6819, 0.6842], ["O", 0.8665, 0.4852, 0.6838], ["O", 0.1657, 0.3657, 0.9634], ["O", 0.0747, 0.9079, 0.7146], ["O", 0.4413, 0.6166, 0.916], ["O", 0.1264, 0.4716, 0.8266], ["O", 0.1485, 0.9189, 0.7972], ["O", 0.3767, 0.2361, 0.6395], ["Si", 0.0837, 0.1537, 0.6619], ["Si", 0.0955, 0.0352, 0.7921], ["Si", 0.4939, 0.5066, 0.9283], ["O", 0.3349, 0.8877, 0.834], ["O", 0.7008, 0.1519, 0.9217], ["O", 0.5003, 0.0096, 0.9619], ["Mg", 0.5441, 0.5309, 0.7133], ["O", 0.4174, 0.8294, 0.9018], ["O", 0.1011, 0.1092, 0.8231], ["Mg", 0.8767, 0.8379, 0.7209], ["O", 0.5467, 0.9417, 0.7309], ["O", 0.3611, 0.6298, 0.8007], ["Si", 0.9028, 0.7896, 0.8776], ["O", 0.8478, 0.1625, 0.9664], ["Si", 0.6856, 0.164, 0.6521], ["O", 0.7622, 0.6496, 0.7025], ["Si", 0.602, 0.8328, 0.7256], ["O", 0.2946, 0.81, 0.7746], ["Si", 0.3352, 0.656, 0.8972], ["O", 0.3049, 0.6523, 0.9635], ["O", 0.9897, 0.3382, 0.9228], ["Si", 0.0277, 0.5124, 0.6767], ["Si", 0.2894, 0.6507, 0.7712], ["O", 0.6345, 0.2959, 0.9624], ["Si", 0.822, 0.6167, 0.9292], ["O", 0.1185, 0.5278, 0.7696], ["Si", 0.5583, 0.2306, 0.7867], ["O", 0.0106, 0.0145, 0.6397], ["O", 0.54, 0.7066, 0.7016], ["Si", 0.8592, 0.1778, 0.9315], ["O", 0.7376, 0.0271, 0.7812], ["O", 0.1497, 0.2974, 0.6404], ["O", 0.6784, 0.7861, 0.7534], ["O", 0.8957, 0.0671, 0.9142], ["Mg", 0.4859, 0.8165, 0.943], ["O", 0.3443, 0.1185, 0.7281], ["O", 0.494, 0.6067, 0.8415], ["O", 0.0124, 0.006, 0.9661], ["Si", 0.2545, 0.8088, 0.6633], ["Si", 0.4311, 0.2497, 0.8915], ["O", 0.4912, 0.3175, 0.7702], ["Mg", 0.2552, 0.4748, 0.7145], ["O", 0.6576, 0.5677, 0.9198], ["O", 0.8113, 0.6329, 0.6428], ["O", 0.8383, 0.656, 0.964], ["O", 0.3102, 0.1703, 0.8653], ["O", 0.919, 0.7723, 0.9122], ["Si", 0.2031, 0.2209, 0.8489], ["O", 0.307, 0.1532, 0.965], ["O", 0.5169, 0.5204, 0.6359], ["Si", 0.1572, 0.018, 0.9514], ["O", 0.717, 0.1534, 0.6864], ["Si", 0.7633, 0.8909, 0.7821], ["O", 0.7401, 0.7424, 0.8676], ["O", 0.8242, 0.1667, 0.6365], ["O", 0.6211, 0.2892, 0.8183], ["O", 0.3169, 0.9523, 0.6852], ["Si", 0.6641, 0.279, 0.8525], ["Mg", 0.4053, 0.9756, 0.7446], ["Si", 0.1232, 0.476, 0.9457], ["O", 0.8644, 0.5069, 0.9165], ["O", 0.6559, 0.8258, 0.6393], ["O", 0.0255, 0.4997, 0.6401], ["O", 0.3961, 0.356, 0.9106], ["Mg", 0.4956, 0.6787, 0.661], ["O", 0.5329, 0.0288, 0.6393], ["Mg", 0.9761, 0.4664, 0.8913], ["O", 0.2917, 0.3735, 0.8333], ["Si", 0.444, 0.3849, 0.6595], ["O", 0.1974, 0.1613, 0.769], ["O", 0.6711, 0.2251, 0.7638], ["Si", 0.7656, 0.5523, 0.6756], ["Si", 0.0273, 0.4623, 0.7997], ["O", 0.7265, 0.5765, 0.8249], ["O", 0.0144, 0.5066, 0.9655], ["O", 0.2067, 0.1417, 0.6816], ["Si", 0.0349, 0.0812, 0.897], ["O", 0.3609, 0.3831, 0.7327], ["O", 0.7149, 0.8094, 0.8126], ["Si", 0.8318, 0.1193, 0.7041], ["O", 0.6813, 0.3067, 0.6388], ["O", 0.3695, 0.4547, 0.6792], ["Mg", 0.4645, 0.9489, 0.8665], ["O", 0.4566, 0.1434, 0.9146], ["O", 0.1632, 0.8728, 0.9626], ["Si", 0.2959, 0.9126, 0.8025], ["O", 0.9356, 0.9471, 0.776], ["O", 0.3592, 0.6469, 0.7409], ["O", 0.8353, 0.4194, 0.854], ["O", 0.9094, 0.2962, 0.7919], ["O", 0.4779, 0.4894, 0.9636], ["O", 0.4239, 0.0636, 0.7864], ["O", 0.0773, 0.4216, 0.695], ["Si", 0.8675, 0.5679, 0.8348], ["O", 0.2926, 0.6091, 0.864], ["O", 0.1078, 0.2272, 0.8767], ["O", 0.9947, 0.96, 0.8718]]}, "structure_after_r2scan": {"lattice_angstrom": [[9.228, 5.328, 0.0], [-9.228, 5.328, 0.0], [0.0, 0.0, 45.38]], "sites_fractional": [["Si", 0.0052, 0.4994, 0.6048], ["Si", 0.1663, 0.8368, 0.603], ["Si", 0.0019, 0.0007, 0.6037], ["Si", 0.1639, 0.3271, 0.6048], ["Si", 0.3343, 0.6806, 0.6051], ["Si", 0.3435, 0.18, 0.6042], ["Si", 0.5055, 0.5065, 0.6007], ["Si", 0.6687, 0.8345, 0.6048], ["Si", 0.5071, 0.0049, 0.6033], ["Si", 0.673, 0.3301, 0.6032], ["Si", 0.8287, 0.6591, 0.6067], ["Si", 0.8359, 0.1659, 0.601], ["C", 0.1672, 0.6698, 0.5902], ["C", 0.3375, 0.0064, 0.5917], ["C", 0.1713, 0.1672, 0.5899], ["C", 0.3312, 0.5041, 0.5925], ["C", 0.5019, 0.8366, 0.59], ["C", 0.5087, 0.339, 0.5892], ["C", 0.672, 0.6701, 0.5895], ["C", 0.8362, 0.9995, 0.5896], ["C", 0.6694, 0.1666, 0.5878], ["C", 0.8377, 0.4997, 0.5913], ["C", 0.9962, 0.8303, 0.5916], ["C", 0.0036, 0.3342, 0.5898], ["Si", 0.1669, 0.6668, 0.5485], ["Si", 0.3343, 0.0016, 0.5489], ["Si", 0.1674, 0.1666, 0.5484], ["Si", 0.3319, 0.5011, 0.5491], ["Si", 0.5001, 0.8337, 0.5485], ["Si", 0.5019, 0.334, 0.5479], ["Si", 0.6688, 0.6678, 0.5483], ["Si", 0.8335, 0.9992, 0.5483], ["Si", 0.6667, 0.1664, 0.5474], ["Si", 0.834, 0.5001, 0.549], ["Si", 0.9981, 0.8319, 0.549], ["Si", 0.0009, 0.3336, 0.5483], ["C", 0.1667, 0.5, 0.5346], ["C", 0.3333, 0.8333, 0.5346], ["C", 0.1667, 1.0, 0.5346], ["C", 0.3333, 0.3333, 0.5346], ["C", 0.5, 0.6667, 0.5346], ["C", 0.5, 0.1667, 0.5346], ["C", 0.6667, 0.5, 0.5346], ["C", 0.8333, 0.8333, 0.5346], ["C", 0.6667, 1.0, 0.5346], ["C", 0.8333, 0.3333, 0.5346], ["C", 0.0, 0.6667, 0.5346], ["C", 0.0, 0.1667, 0.5346], ["Si", 0.1667, 0.5, 0.4929], ["Si", 0.3333, 0.8333, 0.4929], ["Si", 0.1667, 1.0, 0.4929], ["Si", 0.3333, 0.3333, 0.4929], ["Si", 0.5, 0.6667, 0.4929], ["Si", 0.5, 0.1667, 0.4929], ["Si", 0.6667, 0.5, 0.4929], ["Si", 0.8333, 0.8333, 0.4929], ["Si", 0.6667, 1.0, 0.4929], ["Si", 0.8333, 0.3333, 0.4929], ["Si", 0.0, 0.6667, 0.4929], ["Si", 0.0, 0.1667, 0.4929], ["C", 0.1667, 0.6667, 0.479], ["C", 0.3333, 0.0, 0.479], ["C", 0.1667, 0.1667, 0.479], ["C", 0.3333, 0.5, 0.479], ["C", 0.5, 0.8333, 0.479], ["C", 0.5, 0.3333, 0.479], ["C", 0.6667, 0.6667, 0.479], ["C", 0.8333, 0.0, 0.479], ["C", 0.6667, 0.1667, 0.479], ["C", 0.8333, 0.5, 0.479], ["C", 0.0, 0.8333, 0.479], ["C", 0.0, 0.3333, 0.479], ["Si", 0.1667, 0.6667, 0.4374], ["Si", 0.3333, 0.0, 0.4374], ["Si", 0.1667, 0.1667, 0.4374], ["Si", 0.3333, 0.5, 0.4374], ["Si", 0.5, 0.8333, 0.4374], ["Si", 0.5, 0.3333, 0.4374], ["Si", 0.6667, 0.6667, 0.4374], ["Si", 0.8333, 0.0, 0.4374], ["Si", 0.6667, 0.1667, 0.4374], ["Si", 0.8333, 0.5, 0.4374], ["Si", 0.0, 0.8333, 0.4374], ["Si", 0.0, 0.3333, 0.4374], ["C", 1.0, 0.5, 0.4237], ["C", 0.1667, 0.8333, 0.4237], ["C", 0.0, 0.0, 0.4237], ["C", 0.1667, 0.3333, 0.4237], ["C", 0.3333, 0.6667, 0.4237], ["C", 0.3333, 0.1667, 0.4237], ["C", 0.5, 0.5, 0.4237], ["C", 0.6667, 0.8333, 0.4237], ["C", 0.5, 1.0, 0.4237], ["C", 0.6667, 0.3333, 0.4237], ["C", 0.8333, 0.6667, 0.4237], ["C", 0.8333, 0.1667, 0.4237], ["Si", 1.0, 0.5, 0.3819], ["Si", 0.1667, 0.8333, 0.3819], ["Si", 0.0, 0.0, 0.3819], ["Si", 0.1667, 0.3333, 0.3819], ["Si", 0.3333, 0.6667, 0.3819], ["Si", 0.3333, 0.1667, 0.3819], ["Si", 0.5, 0.5, 0.3819], ["Si", 0.6667, 0.8333, 0.3819], ["Si", 0.5, 1.0, 0.3819], ["Si", 0.6667, 0.3333, 0.3819], ["Si", 0.8333, 0.6667, 0.3819], ["Si", 0.8333, 0.1667, 0.3819], ["C", 0.1667, 0.6667, 0.368], ["C", 0.3333, 0.0, 0.368], ["C", 0.1667, 0.1667, 0.368], ["C", 0.3333, 0.5, 0.368], ["C", 0.5, 0.8333, 0.368], ["C", 0.5, 0.3333, 0.368], ["C", 0.6667, 0.6667, 0.368], ["C", 0.8333, 0.0, 0.368], ["C", 0.6667, 0.1667, 0.368], ["C", 0.8333, 0.5, 0.368], ["C", 0.0, 0.8333, 0.368], ["C", 0.0, 0.3333, 0.368], ["H", 0.1667, 0.6667, 0.3445], ["H", 0.3333, 0.0, 0.3445], ["H", 0.1667, 0.1667, 0.3445], ["H", 0.3333, 0.5, 0.3445], ["H", 0.5, 0.8333, 0.3445], ["H", 0.5, 0.3333, 0.3445], ["H", 0.6667, 0.6667, 0.3445], ["H", 0.8333, 0.0, 0.3445], ["H", 0.6667, 0.1667, 0.3445], ["H", 0.8333, 0.5, 0.3445], ["H", 0.0, 0.8333, 0.3445], ["H", 0.0, 0.3333, 0.3445], ["Si", 0.9975, 0.4987, 0.0011], ["Si", 0.1627, 0.8358, 0.9994], ["Si", 0.9953, 0.9978, 0.002], ["Si", 0.1649, 0.3367, 0.0001], ["Si", 0.3243, 0.6615, 0.9997], ["Si", 0.3279, 0.1655, 0.0011], ["Si", 0.495, 0.4976, 0.9996], ["Si", 0.6618, 0.8302, 0.9981], ["Si", 0.4973, 0.9986, 0.0001], ["Si", 0.6594, 0.3244, 0.9991], ["Si", 0.8301, 0.662, 0.9995], ["Si", 0.8348, 0.1634, 0.0018], ["C", 0.1625, 0.6686, 0.0137], ["C", 0.3318, 0.9997, 0.0138], ["C", 0.1632, 0.1685, 0.0143], ["C", 0.3315, 0.4999, 0.0142], ["C", 0.4938, 0.8303, 0.0127], ["C", 0.4971, 0.3314, 0.0131], ["C", 0.6638, 0.6639, 0.0127], ["C", 0.8286, 0.9949, 0.0144], ["C", 0.6652, 0.163, 0.0136], ["C", 0.8271, 0.4933, 0.0129], ["C", 0.9955, 0.8298, 0.0142], ["C", 0.9983, 0.3329, 0.0148], ["Si", 0.1662, 0.6678, 0.0553], ["Si", 0.3331, 0.9994, 0.0554], ["Si", 0.1662, 0.1678, 0.0557], ["Si", 0.3332, 0.5001, 0.0555], ["Si", 0.4986, 0.8326, 0.0548], ["Si", 0.4997, 0.3331, 0.0552], ["Si", 0.6662, 0.6664, 0.0547], ["Si", 0.8322, 0.9984, 0.0556], ["Si", 0.6663, 0.166, 0.0554], ["Si", 0.8317, 0.4982, 0.055], ["Si", 0.999, 0.8321, 0.0555], ["Si", 0.0001, 0.3332, 0.0558], ["C", 0.1667, 0.5, 0.0692], ["C", 0.3333, 0.8333, 0.0692], ["C", 0.1667, 1.0, 0.0692], ["C", 0.3333, 0.3333, 0.0692], ["C", 0.5, 0.6667, 0.0692], ["C", 0.5, 0.1667, 0.0692], ["C", 0.6667, 0.5, 0.0692], ["C", 0.8333, 0.8333, 0.0692], ["C", 0.6667, 1.0, 0.0692], ["C", 0.8333, 0.3333, 0.0692], ["C", 0.0, 0.6667, 0.0692], ["C", 0.0, 0.1667, 0.0692], ["Si", 0.1667, 0.5, 0.111], ["Si", 0.3333, 0.8333, 0.111], ["Si", 0.1667, 1.0, 0.111], ["Si", 0.3333, 0.3333, 0.111], ["Si", 0.5, 0.6667, 0.111], ["Si", 0.5, 0.1667, 0.111], ["Si", 0.6667, 0.5, 0.111], ["Si", 0.8333, 0.8333, 0.111], ["Si", 0.6667, 1.0, 0.111], ["Si", 0.8333, 0.3333, 0.111], ["Si", 0.0, 0.6667, 0.111], ["Si", 0.0, 0.1667, 0.111], ["C", 0.1667, 0.6667, 0.1249], ["C", 0.3333, 0.0, 0.1249], ["C", 0.1667, 0.1667, 0.1249], ["C", 0.3333, 0.5, 0.1249], ["C", 0.5, 0.8333, 0.1249], ["C", 0.5, 0.3333, 0.1249], ["C", 0.6667, 0.6667, 0.1249], ["C", 0.8333, 0.0, 0.1249], ["C", 0.6667, 0.1667, 0.1249], ["C", 0.8333, 0.5, 0.1249], ["C", 0.0, 0.8333, 0.1249], ["C", 0.0, 0.3333, 0.1249], ["Si", 0.1667, 0.6667, 0.1665], ["Si", 0.3333, 0.0, 0.1665], ["Si", 0.1667, 0.1667, 0.1665], ["Si", 0.3333, 0.5, 0.1665], ["Si", 0.5, 0.8333, 0.1665], ["Si", 0.5, 0.3333, 0.1665], ["Si", 0.6667, 0.6667, 0.1665], ["Si", 0.8333, 0.0, 0.1665], ["Si", 0.6667, 0.1667, 0.1665], ["Si", 0.8333, 0.5, 0.1665], ["Si", 0.0, 0.8333, 0.1665], ["Si", 0.0, 0.3333, 0.1665], ["C", 1.0, 0.5, 0.1802], ["C", 0.1667, 0.8333, 0.1802], ["C", 0.0, 0.0, 0.1802], ["C", 0.1667, 0.3333, 0.1802], ["C", 0.3333, 0.6667, 0.1802], ["C", 0.3333, 0.1667, 0.1802], ["C", 0.5, 0.5, 0.1802], ["C", 0.6667, 0.8333, 0.1802], ["C", 0.5, 1.0, 0.1802], ["C", 0.6667, 0.3333, 0.1802], ["C", 0.8333, 0.6667, 0.1802], ["C", 0.8333, 0.1667, 0.1802], ["Si", 1.0, 0.5, 0.2219], ["Si", 0.1667, 0.8333, 0.2219], ["Si", 0.0, 0.0, 0.2219], ["Si", 0.1667, 0.3333, 0.2219], ["Si", 0.3333, 0.6667, 0.2219], ["Si", 0.3333, 0.1667, 0.2219], ["Si", 0.5, 0.5, 0.2219], ["Si", 0.6667, 0.8333, 0.2219], ["Si", 0.5, 1.0, 0.2219], ["Si", 0.6667, 0.3333, 0.2219], ["Si", 0.8333, 0.6667, 0.2219], ["Si", 0.8333, 0.1667, 0.2219], ["C", 0.1667, 0.6667, 0.2358], ["C", 0.3333, 0.0, 0.2358], ["C", 0.1667, 0.1667, 0.2358], ["C", 0.3333, 0.5, 0.2358], ["C", 0.5, 0.8333, 0.2358], ["C", 0.5, 0.3333, 0.2358], ["C", 0.6667, 0.6667, 0.2358], ["C", 0.8333, 0.0, 0.2358], ["C", 0.6667, 0.1667, 0.2358], ["C", 0.8333, 0.5, 0.2358], ["C", 0.0, 0.8333, 0.2358], ["C", 0.0, 0.3333, 0.2358], ["H", 0.1667, 0.6667, 0.2594], ["H", 0.3333, 0.0, 0.2594], ["H", 0.1667, 0.1667, 0.2594], ["H", 0.3333, 0.5, 0.2594], ["H", 0.5, 0.8333, 0.2594], ["H", 0.5, 0.3333, 0.2594], ["H", 0.6667, 0.6667, 0.2594], ["H", 0.8333, 0.0, 0.2594], ["H", 0.6667, 0.1667, 0.2594], ["H", 0.8333, 0.5, 0.2594], ["H", 0.0, 0.8333, 0.2594], ["H", 0.0, 0.3333, 0.2594], ["Si", 0.3185, 0.521, 0.8327], ["O", 0.7715, 0.9408, 0.7103], ["O", 0.6346, 0.1102, 0.8608], ["O", 0.1492, 0.0517, 0.9179], ["O", 0.8733, 0.1901, 0.7364], ["Si", 0.6632, 0.66, 0.836], ["O", 0.958, 0.5436, 0.8069], ["Si", 0.5759, 0.1525, 0.9405], ["O", 0.9737, 0.1434, 0.6857], ["O", 0.5868, 0.4109, 0.6788], ["Si", 0.8, 0.1728, 0.7685], ["Si", 0.3428, 0.2333, 0.7506], ["O", 0.5834, 0.3282, 0.8739], ["O", 0.1765, 0.5664, 0.9141], ["O", 0.1662, 0.8359, 0.6388], ["O", 0.6489, 0.8296, 0.9632], ["Si", 0.2229, 0.0127, 0.7009], ["O", 0.3391, 0.7243, 0.6432], ["O", 0.9655, 0.6837, 0.8581], ["O", 0.1461, 0.6725, 0.6846], ["O", 0.8647, 0.4801, 0.684], ["O", 0.1663, 0.3621, 0.9639], ["O", 0.0747, 0.8966, 0.7146], ["O", 0.4363, 0.6044, 0.9169], ["O", 0.1303, 0.4511, 0.8273], ["O", 0.1474, 0.9011, 0.7962], ["O", 0.374, 0.2309, 0.6396], ["Si", 0.0845, 0.1476, 0.6618], ["Si", 0.0958, 0.0189, 0.7921], ["Si", 0.4926, 0.4971, 0.9287], ["O", 0.3302, 0.8685, 0.8339], ["O", 0.7035, 0.1457, 0.9222], ["O", 0.5015, 0.0051, 0.9623], ["Mg", 0.5389, 0.5232, 0.714], ["O", 0.4168, 0.8181, 0.9014], ["O", 0.1046, 0.0907, 0.8235], ["Mg", 0.8766, 0.8289, 0.7201], ["O", 0.5451, 0.9299, 0.7317], ["O", 0.3633, 0.6124, 0.8008], ["Si", 0.9057, 0.7743, 0.8776], ["O", 0.8507, 0.1581, 0.9666], ["Si", 0.6857, 0.1602, 0.6525], ["O", 0.7591, 0.641, 0.7026], ["Si", 0.6059, 0.8268, 0.7251], ["O", 0.2908, 0.7876, 0.7747], ["Si", 0.3343, 0.6446, 0.897], ["O", 0.3022, 0.6467, 0.9635], ["O", 0.9927, 0.3317, 0.9231], ["Si", 0.0246, 0.5047, 0.6766], ["Si", 0.2894, 0.6303, 0.7714], ["O", 0.6347, 0.2912, 0.9628], ["Si", 0.8194, 0.6057, 0.9297], ["O", 0.1198, 0.5038, 0.7701], ["Si", 0.5549, 0.2114, 0.7871], ["O", 0.0102, 0.0093, 0.6397], ["O", 0.5414, 0.7011, 0.7012], ["Si", 0.8622, 0.1713, 0.9317], ["O", 0.7349, 0.0107, 0.7818], ["O", 0.1482, 0.2921, 0.6406], ["O", 0.6802, 0.7756, 0.7527], ["O", 0.8972, 0.0595, 0.9142], ["Mg", 0.4846, 0.8104, 0.9429], ["O", 0.342, 0.1043, 0.7283], ["O", 0.4975, 0.5871, 0.8414], ["O", 0.0131, 0.0019, 0.9662], ["Si", 0.252, 0.7989, 0.6632], ["Si", 0.4335, 0.2402, 0.892], ["O", 0.4869, 0.2983, 0.771], ["Mg", 0.2455, 0.4551, 0.7149], ["O", 0.6568, 0.5633, 0.9202], ["O", 0.8083, 0.6278, 0.643], ["O", 0.8371, 0.6501, 0.9642], ["O", 0.3125, 0.1552, 0.8661], ["O", 0.9222, 0.7581, 0.9122], ["Si", 0.2058, 0.2044, 0.8491], ["O", 0.3052, 0.1482, 0.9652], ["O", 0.512, 0.5155, 0.6366], ["Si", 0.1571, 0.0115, 0.9517], ["O", 0.7188, 0.149, 0.6869], ["Si", 0.763, 0.876, 0.782], ["O", 0.7434, 0.7242, 0.8671], ["O", 0.8237, 0.1631, 0.6368], ["O", 0.6141, 0.2692, 0.8189], ["O", 0.3164, 0.9417, 0.6853], ["Si", 0.6617, 0.2645, 0.853], ["Mg", 0.3933, 0.9515, 0.7438], ["Si", 0.1267, 0.474, 0.9462], ["O", 0.8541, 0.4895, 0.9174], ["O", 0.6559, 0.8235, 0.6395], ["O", 0.025, 0.4961, 0.6402], ["O", 0.3974, 0.3466, 0.9108], ["Mg", 0.4963, 0.6762, 0.6608], ["O", 0.5329, 0.0252, 0.6397], ["Mg", 0.9716, 0.4562, 0.8924], ["O", 0.2963, 0.3553, 0.833], ["Si", 0.4411, 0.3786, 0.6598], ["O", 0.1951, 0.1462, 0.7691], ["O", 0.6739, 0.2139, 0.7649], ["Si", 0.7624, 0.5454, 0.6755], ["Si", 0.0305, 0.4417, 0.8005], ["O", 0.7325, 0.5614, 0.8242], ["O", 0.0146, 0.5017, 0.9655], ["O", 0.2053, 0.1319, 0.6817], ["Si", 0.034, 0.0682, 0.8969], ["O", 0.3576, 0.3675, 0.7331], ["O", 0.7138, 0.7906, 0.8121], ["Si", 0.834, 0.1145, 0.7043], ["O", 0.6813, 0.3029, 0.6391], ["O", 0.3645, 0.4431, 0.6802], ["Mg", 0.4607, 0.934, 0.8661], ["O", 0.4588, 0.1365, 0.9155], ["O", 0.1632, 0.8673, 0.963], ["Si", 0.2936, 0.8928, 0.8021], ["O", 0.9353, 0.9339, 0.7765], ["O", 0.3565, 0.6267, 0.7407], ["O", 0.834, 0.4025, 0.8544], ["O", 0.9091, 0.2762, 0.7934], ["O", 0.4773, 0.4818, 0.9639], ["O", 0.4229, 0.0432, 0.7859], ["O", 0.0686, 0.4098, 0.6952], ["Si", 0.8716, 0.5518, 0.835], ["O", 0.2988, 0.5944, 0.8639], ["O", 0.1095, 0.2128, 0.8763], ["O", 0.9935, 0.9451, 0.8721]]}, "definitions": "The barrier for holes is the channel's valence edge less the insulator's, and that for electrons is the insulator's conduction edge less the channel's. By our own rule, the glass's valence edge passes over one filled level for every 20 anions, which in oxides usually puts it 0.2 to 0.7 eV under the highest, and with nitrogen can put it further. Its conduction edge passes over up to as many empty levels that are spread over fewer than ten atoms.", "run_times": ["r²SCAN and HSE06 on the channel's crystal (8 atoms): 8 s on 16 vCPUs (Intel Xeon).", "melt, quench and vibrations of the glass with PET-MAD, 6 runs (112 atoms): 4,597 to 8,632 s each on 4 vCPUs (AMD EPYC).", "r²SCAN relaxation of the glass in the DFT code, 6 runs (112 atoms): 106 to 1,488 s each on 16 vCPUs (AMD EPYC, Intel Xeon).", "levels of the glass in the DFT code, once with HSE06 and twice with dielectric-dependent PBE0, 6 runs (112 atoms): 199 to 477 s each on 16 vCPUs (AMD EPYC, Intel Xeon).", "melt and quench of the insulator on the channel with PET-MAD, 10 runs (292 atoms): 1,307 to 2,851 s each on 16 vCPUs (AMD EPYC).", "r²SCAN relaxation of the stack in the DFT code, 10 runs (388 atoms): 196 to 830 s each on 16 vCPUs (AMD EPYC, Intel Xeon)."]}